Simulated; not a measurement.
{"material": "amorphous Ge₃₁As₂₈Se₄₁", "family": "infrared chalcogenide glasses", "design": {"base": "Se", "second": "As", "second_percent": 28, "third": "Ge", "third_percent": 31, "fourth": null, "fourth_percent": 0}, "nominal_atomic_percent": {"As": 28.0, "Ge": 31.0, "Se": 41.0}, "method": "One cell of this glass, which learned potentials quenched from the melt and DFT then relaxed. One cell's values scatter about the glass's. The melts were cooled under a load, which was chosen to bring six trial glasses near their measured densities. So fast a quench leaves more disorder than a real glass has, and the composition may really crystallise or unmix. VASP then calculated the cells in r²SCAN+rVV10 at one k-point, without spin. A cell counts as relaxed if no force is over 0.15 eV/Å. A learned potential proposes how the ions follow a strain or a field, and directions in which it slides are pinned. That can leave one cell's modulus a fifth too high. The moduli are Voigt's averages, an upper bound. Neighbours are counted within 0.4 Å of the sum of their covalent radii but not across four-membered rings, and their means are over the atoms. The mean bond length averages each kind of bond's median. The formation energy is from the elements' crystals and molecules, whose runs had their own cutoff and k-meshes, with no correction. The electrons' responses are plain r²SCAN's. The spectrum is of independent electrons on a finer mesh, with the empty bands raised by HSE06's shift. Tauc's line is fitted where α is 100,000 to 400,000 per cm. The index is at 1550 nm, from that spectrum alone. The index leaves out the defects' absorption, below the Tauc gap or under 0.25 eV in r²SCAN. A nearly gapless cell's index can be a fifth from the others'.", "check_against_measurements": {"summary": "Against measurements on chalcogenide films and glasses, this method's mean error, and its root-mean-square error in a change, were: density 3% low and 4% (32 cases, and 1 with no value); Young's modulus 14% low and 20% (32 cases); index 7% high and 11% (18 cases); dielectric constant κ 4% high and 24% (8 cases, and 2 with no value); Tauc gap 22% low and 29% (27 cases). Over amorphous materials of all sorts, they were 1% high and 2% for 50 bond lengths, and 1% high and 13% for 53 coordination numbers. Between like materials the Tauc gap did no better than predicting no change. There were too few cases to judge dielectric constant κ. No formation energy or thermal conductivity was compared.", "properties": {"density": {"bar": "met", "least_change_taken_as_resolved": "10%"}, "Young's modulus": {"bar": "missed, with an error in a change of 20%, against a bar of 13% and 44% for predicting no change", "least_change_taken_as_resolved": "22%"}, "refractive index": {"bar": "missed, with an error in a change of 11%, against a bar of 3.5% and 22% for predicting no change", "least_change_taken_as_resolved": "13%"}, "mean bond length": {"bar": "missed, with an error in a change of 2.7% among films, against a bar of 2% and 22% for predicting no change", "least_change_taken_as_resolved": "4%"}, "mean coordination number": {"bar": "missed, with an error in a change of 13% (15% among films), against a bar of 10% and 69% for predicting no change", "least_change_taken_as_resolved": "17%"}}, "failed": {"Tauc gap, between like materials": "an error in a change of 29%, against a bar of 9% and 24% for predicting no change"}}, "atoms_in_the_cell": {"As": 28, "Ge": 31, "Se": 41}, "density_g_per_cm3": 4.61, "youngs_modulus_gpa": 26.75, "mean_coordination": 2.86, "mean_bond_length_angstrom": 2.436, "formation_energy_ev_per_atom": -0.068, "bulk_modulus_gpa": 21.102, "shear_modulus_gpa": 10.378, "failures": [], "structure_from_the_learned_potential": {"cubic_cell_side_angstrom": 13.956, "positions_angstrom": {"As": [[8.907, 9.852, 12.239], [11.63, 6.969, 11.328], [7.296, 3.103, 7.739], [11.94, 9.253, 4.302], [2.097, 4.505, 1.884], [8.925, 7.672, 2.451], [5.807, 12.905, 4.667], [13.883, 9.615, 8.552], [3.829, 0.544, 13.037], [3.102, 5.622, 10.007], [11.213, 7.153, 3.136], [7.113, 8.505, 13.325], [10.681, 8.379, 13.212], [2.305, 9.112, 8.903], [0.035, 1.701, 3.499], [7.665, 6.549, 5.285], [5.448, 4.573, 6.979], [8.848, 6.888, 0.142], [9.388, 6.27, 10.651], [1.634, 7.593, 10.755], [7.816, 2.749, 5.322], [8.916, 10.154, 2.352], [6.297, 4.582, 4.595], [13.47, 7.344, 9.436], [7.094, 6.389, 7.633], [5.799, 3.595, 13.636], [1.252, 13.563, 3.857], [5.045, 9.256, 6.693]], "Ge": [[4.105, 11.203, 5.528], [0.922, 10.577, 0.469], [3.302, 4.418, 4.169], [11.909, 2.697, 6.05], [13.459, 11.066, 10.474], [10.357, 13.73, 1.731], [6.702, 9.801, 1.399], [8.258, 8.471, 10.32], [6.534, 8.695, 4.793], [9.394, 5.611, 8.314], [6.864, 0.708, 8.24], [6.523, 10.832, 7.932], [1.311, 2.247, 1.473], [12.542, 4.744, 12.55], [1.926, 8.34, 4.07], [4.636, 12.119, 13.208], [10.342, 13.308, 8.783], [5.151, 11.967, 9.777], [7.288, 12.828, 6.679], [2.45, 0.213, 5.941], [2.873, 11.056, 10.354], [12.316, 12.402, 2.6], [0.033, 6.035, 1.786], [12.303, 12.971, 12.73], [5.065, 6.278, 11.325], [1.149, 3.314, 5.042], [10.11, 6.214, 5.083], [11.697, 2.686, 9.969], [2.624, 5.263, 13.56], [12.016, 1.429, 13.334], [6.62, 1.372, 1.895]], "Se": [[8.596, 9.734, 8.32], [5.455, 11.853, 1.433], [13.874, 8.221, 5.326], [3.233, 6.701, 5.225], [8.378, 13.839, 2.931], [13.842, 13.073, 0.859], [5.467, 8.248, 2.735], [12.423, 10.064, 2.079], [10.043, 12.606, 13.649], [4.642, 0.959, 5.287], [4.373, 6.858, 13.544], [2.823, 3.875, 11.634], [3.129, 10.346, 12.669], [0.488, 6.35, 13.246], [10.4, 2.676, 11.923], [1.559, 2.049, 7.088], [13.532, 4.062, 10.338], [9.979, 3.787, 4.654], [11.097, 2.019, 1.478], [13.422, 9.846, 12.531], [7.752, 3.464, 1.078], [6.479, 11.849, 11.76], [13.201, 12.6, 4.808], [10.945, 6.982, 7.139], [6.672, 4.503, 11.555], [3.28, 0.818, 1.405], [4.799, 0.352, 9.369], [12.381, 0.642, 8.969], [2.738, 10.563, 3.694], [5.851, 8.207, 10.174], [13.308, 4.675, 5.822], [8.264, 10.315, 4.654], [10.358, 3.343, 8.094], [9.696, 13.023, 6.461], [11.08, 11.308, 9.92], [1.662, 7.9, 1.791], [1.187, 12.765, 10.377], [8.486, 0.194, 9.974], [0.307, 2.462, 13.272], [2.651, 12.138, 7.172], [6.18, 1.219, 13.13]]}}, "structure_relaxed_by_dft": {"cubic_cell_side_angstrom": 13.982, "positions_angstrom": {"As": [[8.855, 9.865, 12.124], [11.561, 6.948, 11.322], [7.459, 2.947, 8.094], [11.867, 9.301, 4.228], [2.294, 4.436, 1.868], [8.987, 7.835, 2.37], [5.82, 12.907, 4.727], [13.816, 9.578, 8.671], [3.805, 0.562, 12.974], [3.03, 5.581, 10.026], [11.297, 7.204, 3.005], [7.047, 8.616, 13.286], [10.646, 8.466, 13.146], [2.231, 9.076, 9.015], [0.188, 1.871, 3.589], [7.6, 6.295, 4.8], [5.683, 4.034, 6.812], [8.83, 7.006, 0.077], [9.381, 6.231, 10.486], [1.538, 7.515, 10.825], [8.499, 2.228, 5.895], [8.944, 10.327, 2.288], [6.759, 3.292, 4.705], [13.397, 7.263, 9.497], [7.153, 6.063, 7.189], [5.746, 3.662, 13.714], [1.091, 13.61, 3.917], [5.09, 9.209, 6.612]], "Ge": [[4.114, 11.161, 5.496], [0.792, 10.76, 0.653], [3.702, 4.596, 4.065], [12.432, 2.999, 5.887], [13.446, 11.059, 10.585], [10.186, 0.023, 1.791], [6.73, 9.925, 1.345], [8.198, 8.419, 10.229], [6.722, 8.643, 4.778], [9.486, 5.632, 8.117], [6.878, 0.606, 8.46], [6.472, 10.796, 7.904], [1.384, 2.206, 1.472], [12.477, 4.693, 12.614], [1.849, 8.421, 4.049], [4.68, 12.218, 13.226], [10.34, 13.276, 8.905], [5.081, 11.853, 9.759], [7.256, 12.848, 6.782], [2.329, 0.098, 6.002], [2.822, 11.022, 10.465], [12.099, 12.578, 2.604], [0.04, 5.742, 1.957], [12.033, 12.978, 12.8], [4.976, 6.333, 11.345], [1.592, 3.383, 5.036], [10.112, 6.207, 4.92], [11.694, 2.702, 9.955], [2.569, 5.316, 13.599], [11.989, 1.453, 13.321], [6.595, 1.791, 2.325]], "Se": [[8.593, 9.786, 8.317], [5.646, 12.063, 1.381], [13.88, 8.759, 5.405], [3.197, 6.801, 5.165], [8.46, 0.368, 3.318], [13.657, 13.158, 0.843], [5.547, 8.372, 2.703], [12.329, 10.231, 2.048], [9.754, 12.84, 13.76], [4.484, 0.863, 5.284], [4.208, 7.009, 13.516], [2.8, 3.874, 11.71], [3.034, 10.533, 12.844], [0.362, 6.295, 13.41], [10.354, 2.705, 11.885], [1.619, 2.059, 7.115], [13.588, 3.96, 10.469], [10.394, 3.827, 4.625], [11.151, 2.16, 1.446], [13.539, 9.865, 12.64], [7.755, 3.61, 1.052], [6.451, 11.813, 11.729], [12.957, 12.845, 4.819], [10.966, 7.087, 6.952], [6.633, 4.651, 11.671], [3.148, 0.574, 1.334], [4.732, 0.227, 9.411], [12.371, 0.567, 9.106], [2.823, 10.573, 3.579], [5.811, 8.112, 10.008], [13.869, 4.971, 5.635], [8.246, 10.482, 4.579], [10.712, 3.484, 7.93], [9.699, 12.863, 6.627], [11.081, 11.243, 10.015], [1.333, 7.888, 1.843], [1.134, 12.753, 10.37], [8.534, 0.1, 10.166], [0.302, 2.422, 13.305], [2.562, 12.001, 7.143], [6.1, 1.327, 13.182]]}}, "run_times": ["melt and quench on a learned NEP in LAMMPS, and an anneal on PET-MAD-S 1.6, 6 runs (100 atoms): 969 to 1,004 s each on 4 vCPUs (AMD EPYC).", "r²SCAN+rVV10 relaxation in VASP, 6 runs (100 atoms): 350 to 1,222 s each on 16 vCPUs (AMD EPYC, Intel Xeon).", "r²SCAN response to a field in VASP, 4 runs (100 atoms): 1,641 to 2,523 s each on 16 vCPUs (AMD EPYC, Intel Xeon).", "r²SCAN+rVV10 force constants in VASP, 4 runs (100 atoms): 424 to 540 s each on 16 vCPUs (AMD EPYC, Intel Xeon).", "r²SCAN+rVV10 elastic constants in VASP, 6 runs (100 atoms): 616 to 1,105 s each on 16 vCPUs (AMD EPYC, Intel Xeon).", "HSE06 levels in VASP, 4 runs (100 atoms): 119 to 203 s each on 16 vCPUs (AMD EPYC, Intel Xeon).", "r²SCAN optical spectrum in VASP, 4 runs (100 atoms): 379 to 738 s each on 16 vCPUs (AMD EPYC)."]}